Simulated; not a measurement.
{"formula": "Ag3Al", "space_group": "Pmmn", "property": "relaxed structure and formation energy", "method": {"name": "r²SCAN", "program": "dft", "known_error": "On alloys and other crystals with few anions or none in our tests, it missed measured formation enthalpies by 0.05 eV per atom and volumes by 1.5% on average. Its competing phases and elements may have used any of our builds. Put on one zero, their energies agreed within 0.13 meV per atom in nine of ten, but about one magnetic run in fifty ended in another state."}, "notes": ["A learned potential took the relaxation's first steps, and DFT finished it. No distortion of lower symmetry was looked for, except any that an order of spins or orbitals brings, so the crystal may be unstable against one.", "The hull is built from a list of measured and predicted phases of these elements, in the same method. Most of those were relaxed by a learned potential and then loosely by DFT, which in a few left the potential's cell as it was.", "In our tests the cohesive energies of 22 transition metals missed by 0.4 eV per atom on average, and a compound carries its elements' errors in proportion.", "The states at the Fermi level are averaged over about 0.1 eV.", "A label such as Ag1 counts that element's sites, in the structure's order.", "The formation energy is relative to fcc Ag and fcc Al."], "values": {"formation_energy_eV_per_atom": -0.034, "energy_above_hull_meV_per_atom": 29, "cohesive_energy_eV_per_atom": 3.08, "band_gap_eV": 0.0, "states_at_fermi_level_per_eV_per_atom": 0.3, "unenhanced_sommerfeld_coefficient_mJ_per_K2_per_mol_of_atoms": 0.71, "density_g_per_cm3": 8.75, "volume_Å3_per_atom": 16.63, "magnetic_order": "none", "dimensions_of_bonding": 3, "is_polar": false, "nearest_neighbours_Å": {"Ag–Al": 2.83, "Ag–Ag": 2.84}, "neighbours": {"Ag1": "4 Al (2 at 2.83 and 2 at 2.85 Å) and 8 Ag (2 at 2.84, 4 at 2.87 and 2 at 2.96 Å) [anticuboctahedron]", "Ag2": "8 Ag at 2.84 to 2.96 Å and 4 Al (2 at 2.84, 1 at 2.87 and 1 at 2.93 Å) [anticuboctahedron]", "Al": "12 Ag at 2.83 to 2.93 Å [anticuboctahedron]"}, "lowest_mixture_of_other_formulas": [{"formula": "Ag4Al", "space_group": "P2_13", "share_of_atoms": 0.625, "formation_energy_eV_per_atom": -0.062, "structure_is_by_analogy": true}, {"formula": "Ag2Al", "space_group": "P-62m", "share_of_atoms": 0.375, "formation_energy_eV_per_atom": -0.055, "structure_is_by_analogy": true}], "energy_above_that_mixture_meV_per_atom": 25}, "measured": ["Measured on Ag3Al (Mn type (cP20), P4332): density 8.7 g/cm³."], "structure": {"origin_choice": 2, "cell": {"a": 4.625, "b": 5.694, "c": 5.051}, "sites": [["Ag", "2a", 0.25, 0.25, 0.1501], ["Ag", "4e", 0.25, 0.0006, 0.6642], ["Al", "2b", 0.25, 0.75, 0.1716]], "relaxed_in": "r²SCAN", "before_relaxation": {"source": "a guess, made by putting other elements into another crystal's structure, and relaxing or resizing it with learned potentials", "space_group": "Pmmn", "origin_choice": 2, "cell": {"a": 4.646, "b": 5.705, "c": 5.012}, "sites": [["Ag", "2a", 0.25, 0.25, 0.1538], ["Ag", "4e", 0.25, 0.0004, 0.6656], ["Al", "2b", 0.25, 0.75, 0.1726]]}}, "notes_on_the_results": {"notes": ["The crystal lies 29 meV per atom above another structure of this formula, one from the Materials Project in space group R3. That structure has a formation energy of −0.064 eV per atom and 16.8 Å³ per atom, and is listed with 20 atoms in its primitive cell. On its own mesh of k-points, that structure's gap is zero in r²SCAN.", "The relaxed crystal is itself among the listed phases, one built by analogy with a form of Cu₃Al.", "No lower state came from starting with parallel spins."]}, "run_times": {"relaxation_and_ground_state": ["The learned potential PET-MAD, first guess at the structure, which DFT may not use (8 atoms): 14 s on 4 vCPUs (AMD EPYC).", "r²SCAN single point, 5 runs (8 atoms): from 14 s (72 k-points, spin-polarised) to 37 s (672 k-points) on 4 vCPUs (Intel Xeon), summing to 1.9 min.", "r²SCAN relaxation, 2 runs (8 atoms, 7 steps): 12 s (300 k-points) and 20 s (672 k-points) on 16 vCPUs (Intel Xeon).", "r²SCAN single point with band energies (8 atoms, 336 k-points, bands at 270 k-points): 13 s on 16 vCPUs (Intel Xeon).", "Together these used 20 vCPU-minutes."]}}